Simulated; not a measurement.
{"formula": "Li4(BH4)(NH2)3", "space_group": "I2_13", "property": "Seebeck coefficient against doping and temperature", "of": {"carriers": "holes"}, "method": {"name": "Boltzmann equation at a constant relaxation time, on HSE06's bands with spin–orbit coupling, as our own script fitted them to its levels and r²SCAN's", "program": "The DFT code and BoltzTraP2 26.3.1", "known_error": "In our only tests with gaps over 1 eV in r²SCAN, on three oxides and TiCoSb, whose gaps reach 2.2 eV, it fell short of all 14 measured coefficients, typically by a third."}, "notes": ["BoltzTraP2 interpolated the bands from 34 k-points that symmetry leaves distinct, and misses further points near the edges by about 2 meV.", "Each mass is that of one parabolic band with as many holes and the same conductivity or Seebeck coefficient.", "While one sign of carrier conducts, the coefficient depends on how the relaxation time changes with energy, and not on its length. The second set of values has scattering in proportion to the density of states, which in doped crystals missed measurements by more, nearly always falling short, and sometimes had the wrong sign.", "Doping only moves the Fermi level in the static crystal's bands, which is crude at 10²¹ per cm³. Phonon drag and polarons are left out, and whether the crystal can be so doped or so heated isn't calculated.", "The remaining notes are on the crystal's structure and ground state.", "The gap in r²SCAN is typically 20 to 30% too narrow, by our tests."], "caution": "Some of these results are doubtful; see the notes after them.", "structure": {"cell": {"a": 10.472}, "sites": [["Li", "8a", 0.267, 0.267, 0.267], ["Li", "12b", 0.7304, 0, 0.25], ["Li", "12b", 0.9676, 0, 0.25], ["B", "8a", 0.1385, 0.1385, 0.1385], ["N", "24c", 0.1104, 0.3675, 0.8475], ["H", "8a", 0.0713, 0.0713, 0.0713], ["H", "24c", 0.0547, 0.4468, 0.8568], ["H", "24c", 0.0721, 0.3346, 0.3689], ["H", "24c", 0.1056, 0.1324, 0.2501]], "relaxed_in": "r²SCAN", "starting_structure": "a measured one from the Crystallography Open Database"}, "values": {"net_doping_per_cm3": [1e+18, 1e+19, 1e+20, 1e+21], "seebeck_coefficient_microvolt_per_K": {"300 K": [743, 544, 347, 153], "600 K": [815, 617, 419, 223], "900 K": [850, 652, 453, 256]}, "seebeck_coefficient_with_scattering_by_density_of_states_microvolt_per_K": {"300 K": [691, 492, 296, 113], "600 K": [792, 594, 396, 206], "900 K": [840, 642, 444, 249]}, "conductivity_over_relaxation_time_1e18_per_ohm_m_s": {"300 K": [0.0027, 0.027, 0.26, 2.2], "600 K": [0.0016, 0.016, 0.16, 1.4], "900 K": [0.0012, 0.012, 0.12, 1.1]}, "fermi_level_below_the_valence_band_top_eV": {"300 K": [-0.17, -0.11, -0.05, 0.01], "600 K": [-0.4, -0.28, -0.16, -0.04], "900 K": [-0.64, -0.46, -0.29, -0.1]}, "conductivity_mass_in_electron_masses": {"300 K": [10, 10, 11, 13], "600 K": [18, 18, 18, 20], "900 K": [23, 23, 23, 25]}, "seebeck_mass_in_electron_masses": {"300 K": [6.9, 6.9, 6.8, 6.3], "600 K": [6.0, 6.0, 6.0, 5.9], "900 K": [5.3, 5.3, 5.3, 5.1]}, "highest_power_factor_over_relaxation_time_1e10_W_per_m_K2_s": {"300 K": 5.5, "600 K": 7.1, "900 K": 7.5}, "doping_at_that_power_factor_per_cm3": {"300 K": 6e+20, "600 K": 1e+21, "900 K": 1e+21}, "seebeck_coefficient_at_that_power_factor_microvolt_per_K": {"300 K": 191, "600 K": 223, "900 K": 256}, "gap_of_these_bands_eV": 5.23}, "ground_state": {"method": "r²SCAN", "program": "dft", "energy_above_hull_meV_per_atom": 5, "magnetic_order": "none"}, "notes_on_the_results": {"notes": ["The holes are so heavy that they may hop rather than move in bands, which the calculation assumes.", "The bands are r²SCAN's, corrected by a fit to HSE06's own levels at 33 k-points. Near the edges the fit misses a point that is left out of it by about 1 meV, on average.", "The bands have a gap of 5.23 eV, against a gap of 4.25 eV in r²SCAN with spin–orbit coupling.", "Within 0.3 eV of their top, the valence bands have maxima at H (one valley, shared by 2 bands), at Γ (one valley, 0.07 eV lower), at H (one valley, 0.14 eV lower), at N (one valley, in one spin–orbit branch, 0.17 eV lower) and further off at other points. Valleys with a barrier of under 15 meV between them count as one. Where the coupling parts the spins, a valley that is named for a point may lie beside it.", "The highest power factor is sought among the dopings of 10¹⁷ to 10²¹ per cm³ that give the coefficient the carriers' own sign, and leave the Fermi level within 0.5 eV of the gap. At 600 and 900 K it is still rising at one of those limits.", "The remaining notes are on the crystal's structure and ground state.", "Its volume ends 6% smaller than in the measured structure from which it began, which is beyond the usual error."]}, "run_times": {"this_property": ["r²SCAN+SOC single point with band energies, 4 runs (72 atoms, 3×3×3 k-mesh): from 29 s (bands at 3 k-points) to 98 s (bands at 43 k-points) on 16 vCPUs (Intel Xeon), summing to 3.4 min.", "Gaussian-process model of a hybrid's correction to the bands, 3 runs: 1 to 2 s each on 4 vCPUs (AMD EPYC), summing to 5 s.", "HSE06+SOC single point with band energies, 3 runs (72 atoms, 2×2×2 k-mesh, light settings): from 4.8 min to 6.6 min (both of those: bands at 9 k-points) on 32 vCPUs (Intel Xeon), summing to 18 min.", "BoltzTraP2, band interpolation and Boltzmann transport (72 atoms, 30 bands, 34 irreducible k-points): 8 s on 4 vCPUs (AMD EPYC).", "BoltzTraP2, band interpolation and search for valleys (72 atoms, 30 bands, 34 irreducible k-points): 3 s on 4 vCPUs (AMD EPYC).", "Together these used 10 vCPU-hours."]}}